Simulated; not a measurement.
{"formula": "FeAs4", "space_group": "C222_1", "property": "refractive index and optical absorption", "method": {"name": "r²SCAN by independent particles, moved to HSE06's gap, without excitons, local fields, phonons or spin–orbit coupling", "program": "dft"}, "notes": ["The onsets share the error of HSE06's gap. In our tests on eight compounds of Cr, Fe, Co or Ni without moments, HSE06's gap was always wider than the measured one, by 0.5 to 2.3 eV, about as much as it lay above plain r²SCAN's.", "Coordinates of k are in the reciprocal axes of the conventional cell.", "The remaining notes are on the crystal's structure and ground state.", "r²SCAN puts the magnetic metals Cr, Fe and Co too low in energy beside many of their compounds, so one that has been made can seem unstable, most of all where that element is among its competing phases."], "caution": "Some of these results are doubtful; see the notes after them.", "structure": {"cell": {"a": 5.389, "b": 10.97, "c": 5.931}, "sites": [["Fe", "4b", 0, 0.1787, 0.25], ["As", "8c", 0.1815, 0.1881, 0.6242], ["As", "8c", 0.2189, 0.4772, 0.7022]], "relaxed_in": "r²SCAN", "starting_structure": "a calculated one from the Alexandria database"}, "values": {"refractive_index_at_long_wavelengths": 4.24, "electronic_permittivity": 18.0, "refractive_index_at_589_nm": 5.47, "refractive_index_at_589_nm_by_polarisation": {"along a": 5.24, "along b": 5.45, "along c": 5.74}, "birefringence_at_long_wavelengths": 0.053, "birefringence_at_589_nm": 0.496, "abbe_number": null, "onset_of_direct_absorption_at_1_per_μm_eV": 1.65, "onset_above_band_gap_eV": 0.15, "onset_of_direct_absorption_at_10_per_μm_eV": 1.99, "direct_absorption_at_589_nm_per_μm": 26, "efficiency_of_an_ideal_solar_cell_0.5_μm_thick_by_direct_absorption_percent": 25.8}, "ground_state": {"method": "r²SCAN", "program": "dft", "energy_above_hull_meV_per_atom": 30, "magnetic_order": "none"}, "notes_on_the_results": {"notes": ["The shift to HSE06's gap, of 0.87 eV, is probably set by d or f levels. It would then be false for the other transitions, and this spectrum far from the real one.", "Every transition is moved up by 0.87 eV, which makes the least direct gap 1.61 eV, as in HSE06. The band gap in HSE06 is 1.50 eV, and without phonons nothing is absorbed between the two.", "The transition across r²SCAN's least direct gap, at a point near k = (0, 0.83, 0), is weak: its Kane energy 2|p|²/m is 0.11 eV, as a mean over polarisations (0.31 along a, 0.00 along b and 0.02 along c). The first transition at that point whose mean Kane energy is 1 eV or more lies 2.07 eV higher.", "Some polarisation reaches 1 per μm at 1.62 eV, and at 1.89 eV all of them do, a spread of 0.27 eV. By axis, it is first reached at 1.62 eV along a, 1.86 eV along b and 1.89 eV along c.", "Up to 9 eV, the mean ε₂, smoothed by 0.1 eV, has a peak of 28 at 4.5 eV.", "Light of 589 nm lies above the direct gap, so the index there is the real part of a complex one, which we haven't tested and which can change fast with the wavelength. The mean index doesn't rise from 656 nm to 486, where it is 5.38 and 5.07, so it has no Abbe number.", "Sunlight (AM1.5G) offers 29.1 mA/cm² above the band gap of 1.50 eV, of which a film 500 nm thick on a mirror, with no reflection at its front, absorbs 23.5 by direct transitions. With only the radiative loss of a perfect absorber with that gap, a film's efficiency would be 25.8%. That is as uncertain as the absorption near the edge.", "The shift exceeds the gap that it corrects, so the strength of the absorption near the edge is uncertain.", "If this gap lies between the filled and the empty d levels of Fe, HSE06 may overstate it, since in pyrite it sets such levels over 1 eV farther apart than GW does (Zhang and Jiang, 2021, Front. Chem. 9, 747972). The onsets would then be too high, and the index too low.", "The remaining notes are on the crystal's structure and ground state.", "Another structure of this formula, one built by analogy with a form of FeP₄, in space group C2/c, lies 13 meV per atom below the crystal.", "At its size, the gap in r²SCAN is typically 20 to 40% too narrow, by our tests, and can be under half the real one."], "on_the_method": {"known_error": "In our test on pyrite, in which so large a shift was set by d levels, this method put the edge of absorption over 1 eV too high."}}, "run_times": {"this_property": ["HSE06 single point with band energies (10 atoms, 90 k-points, bands at 11 k-points): 42 s on 16 vCPUs (AMD EPYC).", "r²SCAN single point with independent-particle optics (10 atoms, 200 k-points, 100-point k-mesh for the optics, 122 bands, k·p interpolation between the k-points): 65 s on 4 vCPUs (AMD EPYC).", "r²SCAN single point with independent-particle optics (10 atoms, 200 k-points, 1 k-point for the optics, 25 empty bands): 35 s on 4 vCPUs (AMD EPYC).", "Together these used 18 vCPU-minutes."]}}